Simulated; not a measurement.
{"formula": "Sc12Cu5In", "space_group": "Immm", "property": "magnetic ground state among collinear orders", "method": {"name": "r²SCAN", "program": "dft", "known_error": "On metals with no moment on V to Ni or in an f shell in our tests, it told rightly whether a magnet has a net moment or is an antiferromagnet in 4 of 7, gave moments to 7 of 18 that have no magnetic order, and made weak magnets' moments several times too large. Its competing phases and elements may have used any of our builds. Put on one zero, their energies agreed within 0.13 meV per atom in nine of ten, but about one magnetic run in fifty ended in another state."}, "values": {"magnetic_order": "none", "kind_of_order_is_decided_in_this_method": true, "net_moment_μB_per_formula_unit": 0.0}, "structure": {"cell": {"a": 8.877, "b": 8.93, "c": 9.34}, "sites": [["Sc", "8l", 0, 0.2917, 0.3201], ["Sc", "8m", 0.1991, 0, 0.2253], ["Sc", "8n", 0.1825, 0.2825, 0], ["Cu", "2a", 0, 0, 0], ["Cu", "4e", 0.3623, 0, 0], ["Cu", "4j", 0.5, 0, 0.3716], ["In", "2c", 0.5, 0.5, 0]], "relaxed_in": "r²SCAN", "starting_structure": "a calculated one from the Alexandria database"}, "ground_state": {"method": "r²SCAN", "program": "dft", "energy_above_hull_meV_per_atom": 27}, "notes_on_the_results": {"notes": ["No lower state came from starting with parallel or opposed spins."]}}